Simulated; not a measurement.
{"series": "Single impacts of Ar at 50 eV on amorphous SiO₂, at 75° from the normal, aimed at point 2 of an evenly scattered sequence", "what_changes": "the surface's ending or coverage, and with it the atoms at the aim", "about": "These values are gathered from the members' own records, and the series may have further members that aren't given here. A pair of members is compared in the methods that have both. The methods disagree on it if two put it in opposite orders, each by more than any stated margin, and it's otherwise too close to tell if one is within that margin. Signs are counted likewise. A percentage is null where the mean size is within the margin. Agreement between methods doesn't show that they're right.", "quantities": [{"quantity": "the share of its energy that the projectile takes away, in %", "methods_and_checks": ["Each value is from one trajectory of a neutral atom into a slab at rest, by Born–Oppenheimer dynamics in VASP in the functional that is named. It hasn't been checked against measurements. The periodic cells are small, which can change what leaves and the damage. Such cells were tested against much larger ones with Ar, on a learned potential. Where either cell lost an atom off its top, both lost as many in about 70%. The counts of broken bonds differed by 28% of their mean. Bonds are judged by distance."], "members": [{"member": "a rearranged form of amorphous SiO₂ with F", "note": "In r²SCAN: The Ar is reflected, and keeps 21.03 eV (42.1% of its energy). Knocked out through the back: O. The impact reaches the slab's back, so the slab wasn't relaxed. Its own record lists a doubt.", "r²SCAN": 42.1}, {"member": "amorphous SiO₂ with 1.4 free OH per nm²", "note": "In r²SCAN: The Ar is reflected, and keeps 39.77 eV (79.5% of its energy). Nothing else leaves within 188 fs. No bond is left broken or new. Its own record lists a doubt.", "r²SCAN": 79.5}]}, {"quantity": "the projectile's greatest depth beneath the top layer of Si atoms, in Å", "methods_and_checks": ["Each value is from one trajectory of a neutral atom into a slab at rest, by Born–Oppenheimer dynamics in VASP in the functional that is named. It hasn't been checked against measurements. That layer's height is the one above which the slab at rest has about one such atom per 30 Å²."], "members": [{"member": "a rearranged form of amorphous SiO₂ with F", "note": "Its highest Si, which is bonded to 3 O and 1 F, lies 1.1 Å above that layer, and its highest atom of any kind 2.3 Å. Its own record lists a doubt.", "r²SCAN": -2.45}, {"member": "amorphous SiO₂ with 1.4 free OH per nm²", "note": "Its highest Si, which is bonded to 4 O, lies 0.7 Å above that layer, and its highest atom of any kind 1.8 Å. Its own record lists a doubt.", "r²SCAN": -2.51}]}, {"quantity": "the greatest kinetic energy of any of the slab's atoms, in eV", "methods_and_checks": ["Each value is from one trajectory of a neutral atom into a slab at rest, by Born–Oppenheimer dynamics in VASP in the functional that is named. It hasn't been checked against measurements."], "members": [{"member": "a rearranged form of amorphous SiO₂ with F", "note": "Its own record lists a doubt.", "r²SCAN": 19.07}, {"member": "amorphous SiO₂ with 1.4 free OH per nm²", "note": "Its own record lists a doubt.", "r²SCAN": 3.28}]}, {"quantity": "the potential energy at the step with the greatest force on the projectile, in eV", "methods_and_checks": ["Single points in VASP on structures from one r²SCAN trajectory for each member, counted from the slab at rest and the projectile far away. All the methods share those structures, and what an impact leaves is partly chance, so their agreement doesn't make a jump between members a trend. No such energy has been checked against a measurement."], "members": [{"member": "a rearranged form of amorphous SiO₂ with F", "note": "Its own record lists a doubt.", "r²SCAN": 13.59, "r²SCAN+rVV10": 13.48, "PBEsol": 12.87, "RPBE": 13.87}, {"member": "amorphous SiO₂ with 1.4 free OH per nm²", "note": "Its own record lists a doubt.", "r²SCAN": 5.33, "r²SCAN+rVV10": 5.23, "PBEsol": 4.97, "RPBE": 5.69}], "agreement": {"margin": 0.2, "all methods": {"on_each_member's_sign": {"agree": 2, "disagree": 0}, "on_each_pair's_order": {"agree": 1, "disagree": 0}}, "r²SCAN+rVV10 against r²SCAN": {"on_each_member's_sign": {"agree": 2, "disagree": 0}, "on_each_pair's_order": {"agree": 1, "disagree": 0}, "mean_difference": -0.105, "mean_absolute_difference_as_percent_of_the_mean_size": 1.1, "mean_absolute_difference_in_changes_between_members_as_percent_of_their_mean_size": 0.1}, "PBEsol against r²SCAN": {"on_each_member's_sign": {"agree": 2, "disagree": 0}, "on_each_pair's_order": {"agree": 1, "disagree": 0}, "mean_difference": -0.54, "mean_absolute_difference_as_percent_of_the_mean_size": 5.7, "mean_absolute_difference_in_changes_between_members_as_percent_of_their_mean_size": 4.4}, "RPBE against r²SCAN": {"on_each_member's_sign": {"agree": 2, "disagree": 0}, "on_each_pair's_order": {"agree": 1, "disagree": 0}, "mean_difference": 0.32, "mean_absolute_difference_as_percent_of_the_mean_size": 3.4, "mean_absolute_difference_in_changes_between_members_as_percent_of_their_mean_size": 1.0}}}]}